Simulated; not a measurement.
{"formula": "Pd12InSb3", "space_group": "P4/mmm", "property": "optical response and colour of a metal", "method": {"name": "r²SCAN", "program": "dft", "known_error": "In our tests on 21 metals, its reflectance near 633 nm missed the measured one by 4 percentage points in the median, but by 19 to 28 in copper, TiN and AuAl₂, and in an earlier test by 38 in VN."}, "notes": ["The spectrum is that of independent particles, without local fields or spin–orbit coupling. The free electrons' damping isn't calculated, but taken as 0.1 eV. The transitions between bands are smeared by 0.1 eV, and their lifetimes, which would smooth peaks and dips, are left out.", "A reflectance is a flat surface's at normal incidence, and the colour is that of its mirror reflection in daylight. They and ε are means over polarisations. The film is free-standing and has that mean ε, and the sunlight is AM1.5G. The sphere is far smaller than the wavelength, and a value for a range is a mean over photon energy.", "The lowest plasmon is taken as the first energy at which ε₁ rises through zero with an ε₂ under 2, or under 5 if that zero is sharp. The strongest peak of energy loss can lie far higher. Over 8 eV ε₁ often grazes zero, so the plasmon can be many eV wide, and another zero could have counted. Its energy hasn't been tested against measurement."], "structure": {"cell": {"a": 4.02, "c": 16.013}, "sites": [["Pd", "1a", 0, 0, 0], ["Pd", "1b", 0, 0, 0.5], ["Pd", "2g", 0, 0, 0.2525], ["Pd", "4i", 0, 0.5, 0.1258], ["Pd", "4i", 0, 0.5, 0.3753], ["In", "1c", 0.5, 0.5, 0], ["Sb", "1d", 0.5, 0.5, 0.5], ["Sb", "2h", 0.5, 0.5, 0.2455]], "relaxed_in": "r²SCAN", "starting_structure": "a calculated one from the Alexandria database"}, "values": {"unscreened_plasma_energy_of_free_electrons_eV": 3.26, "least_unscreened_plasma_energy_over_polarisations_eV": 2.67, "polarisation_of_plasmon_and_onset": "across c", "lowest_plasmon_eV": 21.12, "interband_onset_eV": null, "reflectance_percent": {"450 nm": 63, "550 nm": 66, "633 nm": 65, "650 nm": 65}, "permittivity_at_633_nm": {"ε1": -6.6, "ε2": 34}, "interband_ε2": {"0.5 eV": 39, "0.75 eV": 29, "1 eV": 38, "1.25 eV": 40, "1.5 eV": 44, "2 eV": 33, "3 eV": 11, "5 eV": 6.6}, "plasmonic_quality_−ε1/ε2_at_633_nm": 0.2, "colour_CIELAB": {"L*": 85, "a*": -1, "b*": 2, "C*": 2}, "sunlight_absorbed_by_an_opaque_piece_percent": 37, "daylight_through_a_10_nm_film_percent": 16, "width_of_hyperbolic_range_eV": 0.0, "absorption_of_a_small_sphere_in_water_um2_per_um3": {"400 to 700 nm": 14, "700 to 1350 nm": 3.1}, "mean_interband_ε2_from_800_to_2500_nm": 36}, "ground_state": {"method": "r²SCAN", "program": "dft", "energy_above_hull_meV_per_atom": 35, "magnetic_order": "none"}, "notes_on_the_results": {"notes": ["The free electrons' plasma energy is 3.26 eV (3.5 across c and 2.7 along c). The plasmon is given for light polarised across c, where the crystal conducts best. That polarisation's ε₁ first rises through zero at 0.67 eV, but with an ε₂ of 33 that is too damped to count as a plasmon. The lowest zero that is sharp, or has little loss, is the plasmon at 21.12 eV.", "Up to 8 eV, the mean ε₂ of the transitions between bands has a local peak of 44 at 1.5 eV. For light polarised across c, the ε₂ of the transitions between bands is already over 1 at 0.3 eV, the lowest energy that is looked at, so no onset is given. A clear window, in which it stays under 1 just above the plasmon, is looked for only where the plasmon lies under 5 eV.", "The absorption of a small sphere of it in water has no strong, clear peak between 0.5 and 5 eV, but rises to 69 μm² per μm³ by 5 eV. The sphere's plasmon needs ε₁ near −3.5 and a small ε₂.", "From 4.35 eV to 4.70 eV, ε₁ is negative for one polarisation and positive for another, and that is the widest of several such stretches. But to count as hyperbolic it has to be larger in size than ε₂ in both, and no such range is 0.05 eV wide. Within that stretch it comes nearest at 4.48 eV, where ε is −0.24 + 6.9i across c and 0.31 + 6.7i along c."]}, "run_times": {"this_property": ["r²SCAN single point with independent-particle optics (16 atoms, 256 k-points, 128-point k-mesh for the optics, 280 bands, k·p interpolation between the k-points): 2.5 min on 4 vCPUs (AMD EPYC)."]}}